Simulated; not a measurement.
{"formula": "Rb2HgPoS", "space_group": "P2_1/m", "property": "orbital make-up of the electronic states", "method": {"name": "r²SCAN+rVV10, with Löwdin's projections of the states", "program": "our DFT code", "known_error": "In our tests on 61 crystals, our DFT code and VASP agreed within 0.05 eV on a centre and 1 point on a share nine times in ten, but another choice of orbitals often changes a share by 10 to 60% of itself, and typically moves a centre by 0.1 eV, or by 0.3 for an early metal's d and 0.7 for a metal's p."}, "notes": ["Our DFT code projects the states on free atoms' orbitals, made orthogonal by Löwdin's method, and our own script averages over energy, so counts and shares are approximate.", "A shell's centre is the mean energy of the middle 80% of its filled states, over all its element's atoms, and its marks are the means around their 10% and 90% points. Its count includes its share of the bonds, so a formally empty shell has one too.", "Energies are from the valence-band top, and states are counted down to −17 eV. A shell may have gaps between its marks, so its centre is a mean and needn't be a level. Weight in a distant band can pull a mark far out, and the centre too.", "The shares of the highest filled and the lowest empty state are means over any states that are degenerate with them. Those within 0.3 eV can differ, since a flatter band nearby can outweigh that state.", "These states are calculated without spin–orbit coupling, which would split Hg 5d, Po 6p and Rb 4p, and could mix or swap the make-up of the band edges.", "The remaining notes are on the crystal's structure and ground state.", "Nearly all the compounds of Po from which the hull is built are copies of like elements' compounds, so a missing competing phase is likelier than usual.", "The ground state's two gaps alone don't show whether spin–orbit coupling has inverted the bands.", "Without spin–orbit coupling, the gap in r²SCAN+rVV10 of a compound of Pb, Bi or Po can be far wider than the real one, as it is in PbTe and Bi₂Te₃.", "With spin–orbit coupling a gap in r²SCAN+rVV10 is usually too narrow, unless the bands are inverted, so it needn't be nearer the real one than the gap without."], "caution": "Some of these results are doubtful; see the notes after them.", "structure": {"cell": {"a": 8.261, "b": 4.721, "c": 10.466, "beta": 106.44}, "sites": [["Rb", "2e", 0.1886, 0.25, 0.3927], ["Rb", "2e", 0.2185, 0.25, 0.9739], ["Hg", "2e", 0.521, 0.25, 0.744], ["Po", "2e", 0.6919, 0.25, 0.2997], ["S", "2e", 0.8242, 0.25, 0.8202]], "relaxed_in": "r²SCAN+rVV10", "starting_structure": "a guess, made by putting other elements into another crystal's structure, with its cell estimated from like compounds, by learned potentials and a fit to DFT's volumes"}, "values": {"filled_shells": {"Rb 4p": {"electrons_per_atom": 6.0, "centre_eV": -10.83, "lower_mark_eV": -11.1, "upper_mark_eV": -10.5}, "Hg 5d": {"electrons_per_atom": 9.9, "centre_eV": -6.8, "lower_mark_eV": -7.0, "upper_mark_eV": -6.6}, "Po 6p": {"electrons_per_atom": 4.9, "centre_eV": -1.44, "lower_mark_eV": -4.0, "upper_mark_eV": -0.6}, "S 3p": {"electrons_per_atom": 5.2, "centre_eV": -1.24, "lower_mark_eV": -3.7, "upper_mark_eV": -0.6}}, "shares_within_0.3_eV_of_the_valence_band_top_percent": {"Po 6p": 48, "S 3p": 43, "Hg 5d": 5, "the rest": 4}, "shares_within_0.3_eV_of_the_conduction_band_bottom_percent": {"Po 6p": 24, "S 3p": 13, "Hg 5d": 1, "the rest": 62}, "shares_of_the_highest_filled_state_percent": {"Po 6p": 51, "S 3p": 41, "Hg 5d": 6, "the rest": 2}, "shares_of_the_lowest_empty_state_percent": {"Po 6p": 23, "S 3p": 9, "Hg 5d": 1, "the rest": 67}}, "ground_state": {"method": "r²SCAN+rVV10", "program": "our DFT code", "energy_above_hull_meV_per_atom": 15, "magnetic_order": "none"}, "notes_on_the_results": {"notes": ["The highest energy at which Rb 4p holds most of the states is −10.46 eV, and the next band begins 3.35 eV above that.", "The rest of the states lies in shells that aren't named, such as most elements' outer s, or in no orbital, as between the atoms. At the conduction-band bottom it is so large that the named shells are a poor description. Most metals' empty p shells aren't projected on, so their neighbours' counts and shares take in part of that weight."]}, "run_times": {"this_property": ["Our DFT code, r²SCAN+rVV10 single point with density of states (10 atoms, 72 k-points, 504-point k-mesh for the density of states): 32 s on 16 vCPUs (Intel Xeon)."]}}